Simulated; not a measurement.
{"formula": "CaAgP", "space_group": "P-62m", "property": "point defect", "of": {"defect": "Si on P's site", "site": ["P", "1a", 0, 0, 0]}, "method": {"name": "HSE06 supercell at one k-point, with the atoms held where r²SCAN left them after a search in PBEsol, and corrected for its size", "program": "VASP 6.6.1, with our DFT code for the band gap and the permittivities, and pydefect 0.10.1 for the correction", "known_error": "Only two deep acceptors' levels were checked, which were 0.06 and 0.13 eV deeper than measured; those tests had no host whose gap r²SCAN closes."}, "notes": ["A shallow level's depth isn't the hybrid's own, since the model takes its mass and permittivity from the study in r²SCAN."], "caution": "Some of these results are doubtful; see the notes after them.", "values": {"host_band_gap_eV": 0.15, "stable_charges": [0, -1], "transition_levels": [{"charges": "0/-1", "above_valence_band_eV": 0.02, "below_conduction_band_eV": 0.13, "kind": "shallow acceptor"}]}, "structure": {"cell": {"a": 7.031, "c": 4.184}, "sites": [["Ca", "3f", 0.4119, 0, 0], ["Ag", "3g", 0.7482, 0, 0.5], ["P", "1a", 0, 0, 0], ["P", "2d", "1/3", "2/3", 0.5]], "relaxed_in": "r²SCAN", "starting_structure": "a measured one from the Crystallography Open Database"}, "ground_state": {"method": "r²SCAN", "program": "our DFT code", "energy_above_hull_meV_per_atom": 0, "magnetic_order": "none"}, "notes_on_the_results": {"notes": ["Charges from +1 to −1 were calculated, in a supercell of 54 atoms whose images lie 10.9 Å apart. There, at one mean-value k-point, away from Γ, VASP relaxed nine defect structures with PBEsol, and then, with r²SCAN, the best at each charge that the defect held. A relaxation stops, often at its first step in the second functional, once it is predicted to gain under 4 meV more in the first or 8 meV in the second, and that gain is counted. One that runs out of steps may have up to 50 meV left. The size correction (after Kumagai and Oba) uses a static permittivity of 18 to 25 by axis, from our DFT code's perturbation theory with r²SCAN. That functional gives this crystal next to no gap, so the permittivity is a rough one, from a coarse k-mesh that avoids the points of high symmetry. Of two sites it is on the one that is lowest at a charge of −1, by 0.59 eV in PBEsol. Its other charges were started only there, and on another site its levels may differ.", "VASP then ran HSE06 on two of the defect's structures and on the perfect cell, with the atoms held. Those are the states that were stable in r²SCAN or might become so, and the hybrid hasn't tested any other charge. The valence-band top is the perfect cell's highest level, moved by r²SCAN's step from its k-point to the true top, and the gap of 0.2 eV is HSE06's by our DFT code.", "As the Fermi level rises through the gap, the defect's charge goes from 0 to −1. (0/−1) is shallow: no deeper state of its hole was found, and a hydrogen-like model with a calculated band mass of 0.68 free-electron masses binds it by roughly 0.023 eV. No positive state was found to be stable in the gap.", "Counting from the valence-band top, the study from r²SCAN's energies, in the same gap, has (0/−1) shallow, about 0.023 eV from the valence-band top by a hydrogen-like model.", "At a charge of −1, it has 6 Ag at 2.66 Å and 3 Ca at 2.95 to 2.98 Å, where P had 6 Ag at 2.74 Å and 3 Ca at 2.90 Å.", "In HSE06 some of the charge is in a band at a charge of 0, so that state is left out.", "These further numbers aren't settled. A state at a charge of 0 isn't counted, since some of the charge is in a band. If it is counted, then by HSE06's own states, at 0 and −1, (0/−1) lies 0.12 eV inside the valence band. The energy of so spread a hole depends on the cell. At its one k-point, the perfect crystal's highest filled level lies 0.55 eV below the valence-band top, and the hole gains up to 0.12 eV by exchange with itself.", "With so narrow a gap in r²SCAN the bands are far from parabolic, so the band mass is rough, and so is a shallow level's depth. Only the nearest neighbours are listed, so longer bonds may be left out.", "In r²SCAN the crystal's bands meet or nearly do, so its step to the valence-band top is rough.", "The remaining notes are on the crystal's structure and ground state.", "The ground state's bands, in r²SCAN, touch or overlap only slightly, and that functional can close a real gap."]}, "run_times": {"this_property": ["Our DFT code, r²SCAN single point (9 atoms, 96 k-points): 9 s on 4 vCPUs (AMD EPYC).", "Our DFT code, HSE06 single point with band energies, 3 runs (9 atoms, 112 k-points): from 54 s (bands at 1 k-point) to 71 s (bands at 3 k-points) on 16 vCPUs (AMD EPYC), summing to 3.1 min.", "Our DFT code, r²SCAN single point with band energies (9 atoms, 112 k-points, bands at 4 k-points): 10 s on 4 vCPUs (AMD EPYC).", "Our DFT code, r²SCAN DFPT permittivity and Born charges with their ground state (9 atoms, 54 k-points): 4.7 min on 4 vCPUs (AMD EPYC).", "Our DFT code, r²SCAN DFPT Γ-point phonons with their ground state (9 atoms, 54 k-points): 16 min on 4 vCPUs (AMD EPYC).", "pydefect, finite-size charge corrections, 9 runs: 2 to 3 s each on 4 vCPUs (AMD EPYC), summing to 21 s.", "Its runs, timed or not, include those on the perfect crystal, and the semilocal search for the defect's structures."]}}